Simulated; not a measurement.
{"property": "core-level binding energies and their shifts (XPS)", "surface": "AlN(10-10), with one OH on each top Al and one H on each top N", "species": "SiCl4 (silicon tetrachloride), after a reaction on the surface. It is split into Cl3Si (bonded to the surface's O) and Cl (with no bond to the surface). Within the adsorbate 1 Si–Cl bond opened. Within the slab 1 O–H bond opened and 1 O–H bond formed.", "structure_from": "r²SCAN+rVV10 in our DFT code relaxed it, after a search with a learned potential. That search was for the whole adsorbate and met this product on the way, so other products may lie lower, and the barrier to it wasn't calculated. In that functional it lies at -1.51 eV from the clean slab and the free adsorbate.", "series": ["Core levels of the products of the adsorption of the chlorosilanes on AlN(10-10), with one OH on each top Al and one H on each top N, changing the number of Cl", "Core levels of the products of the adsorption of the compounds MCl4 on AlN(10-10), with one OH on each top Al and one H on each top N, changing the central atom M", "Core levels of the products of the adsorption of SiCl4 on AlN(10-10), changing how the surface is ended"], "slab": "The slab was cut from the bulk crystal, with 4 bilayers and the same ending on its back. That and the lowest 2 bilayers are held. The best arrangements from annealing with the learned potential PET-MAD-S were at most 0.01 eV lower in DFT. Here its cell has 48 Al, 48 N, 12 O, 24 H, Si and 4 Cl in all, on 0.93 nm², which makes 1.08 of the added species per nm². The clean face is metastable, as a rearranged form of a slab of 132 atoms lies about 1.3 eV lower in r²SCAN+rVV10.", "definition": "A binding energy is the energy that takes one electron out of that atom's core shell, with the other electrons relaxed and the nuclei held, as in the main line of an X-ray photoelectron spectrum (XPS). It counts from the clean face's vacuum level, with the substrate's own lines held where they are on the clean face, as spectra are aligned in practice. A measured spectrum counts from the sample's Fermi level, and so lies several eV lower, so it's the distances between the lines here, the substrate's included, that compare with one. A shift is this line less the other, so that a positive one is a higher binding energy. Its initial-state part is the change in the depth of the shell's Kohn–Sham level without a hole, and its final-state part is the rest, which is negative where the hole is better screened. Satellites, multiplets and vibrations are left out.", "method": "Plane-wave PAW DFT in VASP 6.6.1, in r²SCAN, HSE06 and PBEsol, all on that one structure, with a cutoff of 450 eV, real-space projectors, Gaussian smearing of 0.05 eV, the Γ point, and the Coulomb kernel cut off across the vacuum. The PAW files are Al_GW, N_GW, O, H, Si_GW and Cl_GW. Each energy is the difference of two self-consistent total energies, with and without the hole (ΔSCF). The hole is spherical and has no spin, and the rest of the core is frozen. The runs have no spin. The electron leaves the slab. Our own classical correction turns the thin slab, with a hole in every cell, into a thick solid with one hole. It treats the hole as a charge in a layered dielectric (after Komsa and Pasquarello, Phys. Rev. Lett. 110, 095505, 2013), whose permittivity is the slab's own answer to a field in r²SCAN. With a hole the bands' fillings are held, with few or no empty bands, so VASP's warnings of too few bands and of their order are expected. The energy is minimised until a step gains under 3 meV, or for at most 16 steps (twice, if those still gain over 30), in PBEsol from the ground state's orbitals, and then in each other functional from the last one's. That aims at the state which grows out of the ground state, though where the hole pulls an empty level down, electrons can drift into it. Charges are Bader's, from critic2, and count the hole's own. They're only a rough guide to a shift, since a hole makes its atom's basin swell, and the border between two atoms of one element moves easily. So a species' gain of Bader electrons overstates what the hole draws from the slab, most of all where its atom is bonded to the surface. A bond here is a distance within about 0.4 Å of the sum of two covalent radii.", "scale": "The calculation gives only differences, so each functional is made to match one measured line of each element, which no shift depends on: Si 2p3/2 at 107.1 eV in SiH4 gas (our estimate from the 107.3 eV that Ozaki et al., 2016 give for Si 2p, which we take for the doublet's centre); Cl 2p3/2 at 207.39 eV in HCl gas (as given by Beach, 1985); O 1s at 539.9 eV in H2O gas (as given by Ozaki et al., 2016); Al 2p3/2 at 72.7 eV from the Fermi level in aluminium (as given by Preobrajenski et al., 2021), with HSE06 made to match r²SCAN on AlCl3 gas instead; N 1s at 405.52 eV in NH3 gas (as given by Jana and Herbert, 2023). ", "known_errors": "Our lab check was on OH, water and small molecules on oxides, half of them on TiO₂. r²SCAN missed 14 measured shifts between two lines of one element in one sample by 0.30 eV on average, or 11% of their mean size (HSE06 by 0.31 eV and PBEsol by 0.29 eV), and by 1.1 at most, and had the right sign in 14 of the 14 of 0.2 eV or more. It missed 4 distances between lines of unlike elements by 0.34 eV on average, or 0.16% (HSE06 by 0.26 eV and PBEsol by 0.53 eV), and by 0.5 at most. That met our own marks. It had no case like this one, with such a species on this sort of substrate, so these values' errors may be larger. The scale of Al is set in a metallic crystal, and carries over to other materials less well. On such scales r²SCAN's binding energies of gases were off from measurements by -0.1 to +0.1 eV for Sn, -1.2 to -0.3 eV for Ti, -1.1 to -0.3 eV for Cr, +0.3 to +0.4 eV for Fe and +0.2 to +0.9 eV for Co (at most 0.3%), and no other element was tested. A distance between such a line and another element's has that error too, and shifts between like compounds should be surer. On the molecules by which we chose the PAW files, r²SCAN's shifts differed on average from those of all-electron PySCF, whose whole core relaxes, by 0.18 eV for Si (7%; 6 molecules; 0.11 eV in the final-state part alone), 0.09 eV for Cl (3%; 7 molecules; 0.03 eV in the final-state part alone), 0.03 eV for O (2%; 8 molecules; 0.05 eV in the final-state part alone), 0.15 eV for Al (6%; 6 molecules; 0.09 eV in the final-state part alone) and 0.04 eV for N (1%; 8 molecules; 0.02 eV in the final-state part alone). In tests on a few insulators and semiconductors, a line moved by 0.03 eV on average and 0.16 at most with the holes twice as far apart, at the same coverage (21 holes, in PBEsol); by 0.03 eV on average and 0.10 at most with a thicker slab (9 holes, in PBEsol); by 0.01 eV on average and 0.08 at most with a finer k-mesh (15 holes, in PBEsol); by 0.03 eV on average and 0.13 at most with a cutoff of 600 eV and exact projectors (9 holes, in r²SCAN). Between our thin slabs of one compound, the distance of the substrate's own lines from each other varies by up to about 0.4 eV (0.7 in SrTiO₃). No shift of a surface species from a free molecule was checked against measurements, and such a one also has the error of the face's vacuum level. The lines are for this coverage, and include the field of the species in the other cells. In three PBEsol tests outside metals, a quarter of the coverage moved a line by 0.14 to 0.37 eV, or 14 to 27% of the species' change to the vacuum level. A line also depends on its structure: bonds 0.02 Å shorter moved one molecule's Hf 4f by 0.22 eV.", "substrate": {"about": "Its own lines are of a hole on one atom near the clean slab's middle, which is only 6 Å under its outermost atoms, moved by their initial-state shifts to the mean of that element's atoms there.", "binding_energy_eV": {"Al 2p3/2": {"r²SCAN": 78.35, "HSE06": 78.31, "PBEsol": 78.13}, "N 1s": {"r²SCAN": 401.78, "HSE06": 401.89, "PBEsol": 401.87}}, "electronic_permittivity_in_the_slab's_middle_in_r²SCAN": 4.1, "change_of_the_vacuum_level_from_the_clean_face's_in_r²SCAN_eV": 1.09}, "lines": [{"line": "Si 2p3/2", "atom": "Si1", "which_is": "Si in Cl3Si, bonded to 3 Cl, and to O of the surface", "atoms_like_it_with_itself": 1, "bond_lengths_ang": {"Cl": [2.02, 2.04, 2.06], "surface O": [1.59]}, "height_over_the_clean_face's_outermost_heavy_atom_ang": 1.5, "binding_energy_eV": {"r²SCAN": 107.8, "HSE06": 107.86, "PBEsol": 107.55}, "shifts": [{"from": "free SiCl4's Si bonded to 4 Cl", "eV": {"r²SCAN": -2.4, "HSE06": -2.41, "PBEsol": -2.44}, "initial-state_part_in_r²SCAN_eV": -1.55, "final-state_part_in_r²SCAN_eV": -0.85}], "in_r²SCAN": {"bader_charge_without_and_with_the_hole_e": [3.0, 2.67], "species'_gain_of_bader_electrons_with_the_hole": 0.25, "correction_for_the_hole's_images_already_included_eV": 4.17}}, {"line": "Cl 2p3/2", "atom": "Cl2", "which_is": "Cl in Cl3Si, bonded to Si", "atoms_like_it_with_itself": 3, "bond_lengths_ang": {"Si": [2.02]}, "height_over_the_clean_face's_outermost_heavy_atom_ang": 2.5, "binding_energy_eV": {"r²SCAN": 204.52, "HSE06": 204.52, "PBEsol": 204.47}, "shifts": [{"from": "free SiCl4's Cl bonded to Si", "eV": {"r²SCAN": -2.19, "HSE06": -2.2, "PBEsol": -2.23}, "initial-state_part_in_r²SCAN_eV": -1.29, "final-state_part_in_r²SCAN_eV": -0.9}], "in_r²SCAN": {"bader_charge_without_and_with_the_hole_e": [-0.74, 0.04], "species'_gain_of_bader_electrons_with_the_hole": 0.12, "range_of_the_like_atoms'_initial-state_shifts_from_this_one_eV": [-0.04, 0.13], "correction_for_the_hole's_images_already_included_eV": 4.26}}, {"line": "Cl 2p3/2", "atom": "Cl3", "which_is": "Cl (which has no bond to the surface)", "atoms_like_it_with_itself": 1, "hydrogen_bonds": ["accepted from N, 2.16 Å from the H", "accepted from O, 1.89 Å from the H", "accepted from O, 2.40 Å from the H"], "height_over_the_clean_face's_outermost_heavy_atom_ang": 1.2, "binding_energy_eV": {"r²SCAN": 202.26, "HSE06": 202.21, "PBEsol": 202.33}, "shifts": [{"from": "free SiCl4's Cl bonded to Si", "eV": {"r²SCAN": -4.45, "HSE06": -4.51, "PBEsol": -4.36}, "initial-state_part_in_r²SCAN_eV": -3.04, "final-state_part_in_r²SCAN_eV": -1.41}], "in_r²SCAN": {"bader_charge_without_and_with_the_hole_e": [-0.75, 0.03], "species'_gain_of_bader_electrons_with_the_hole": 0.19, "correction_for_the_hole's_images_already_included_eV": 3.99}}, {"line": "O 1s", "atom": "O4", "which_is": "surface O bonded to Al, and to Si of the species", "atoms_like_it_with_itself": 1, "bond_lengths_ang": {"Al": [1.72], "species Si": [1.59]}, "height_over_the_clean_face's_outermost_heavy_atom_ang": 0.0, "binding_energy_eV": {"r²SCAN": 536.1, "HSE06": 536.04, "PBEsol": 536.08}, "in_r²SCAN": {"bader_charge_without_and_with_the_hole_e": [-1.62, -0.92], "correction_for_the_hole's_images_already_included_eV": 3.95}}, {"line": "O 1s", "atom": "O5", "which_is": "surface O bonded to 2 H and Al", "atoms_like_it_with_itself": 1, "bond_lengths_ang": {"H": [1.01, 1.03], "Al": [1.82]}, "hydrogen_bonds": ["donated to Cl, 1.89 Å from the H", "donated to O, 1.63 Å from the H"], "height_over_the_clean_face's_outermost_heavy_atom_ang": 0.1, "binding_energy_eV": {"r²SCAN": 538.4, "HSE06": 538.39, "PBEsol": 538.24}, "in_r²SCAN": {"bader_charge_without_and_with_the_hole_e": [-1.47, -0.9], "correction_for_the_hole's_images_already_included_eV": 3.85}}], "agreement_of_the_functionals": {"shifts_whose_sign_they_agree_on": 3, "shifts_whose_sign_they_disagree_on": 0, "their_mean_span": "0.08 eV, or 3% of the shifts' mean size"}, "clean_face's_top_atoms'_binding_energies_in_r²SCAN_eV": ["O bonded to H and Al, 0.0 Å deep: 536.44"], "structure": {"about": "In Å, with z along the outward normal. The atoms with lines are numbered, and the rest of the species and the slab's nearest atoms follow.", "cell_ang": [[10.556, 0.0, 0.0], [-4.685, 8.773, 0.0], [0.0, 0.0, 26.0]], "atoms": ["Si1 0.00 0.00 0.00", "Cl2 -0.06 -1.75 1.00", "Cl3 3.41 -1.36 -0.38", "O4 0.50 -0.16 -1.50", "O5 3.49 1.33 -1.48", "Cl -1.86 0.88 0.05", "Cl 1.20 1.30 1.01", "H 4.39 1.72 -1.25", "H 3.37 0.42 -0.99", "Al 0.27 0.21 -3.17", "Al 3.04 1.67 -3.21", "H 4.31 -0.91 -2.29", "H 5.22 -2.85 -0.87", "H 1.64 -2.20 -2.28", "O 5.80 2.48 -1.55", "H -0.81 2.20 -2.30", "H 7.07 0.70 -2.30", "N -0.61 1.88 -3.26", "H 1.96 3.68 -2.29", "N 4.67 1.89 -4.10", "H 2.97 -4.25 -0.82", "N 2.14 3.32 -3.24", "N 1.93 0.42 -4.06", "N -0.80 -1.03 -4.09", "N 4.50 -1.07 -3.30", "O 8.46 -1.90 -1.61", "H 6.43 2.84 -0.92", "N 1.74 -2.51 -3.25", "O 5.79 -3.19 -1.58", "Al 5.77 3.12 -3.19", "H 7.71 -2.26 -1.11"]}, "run_times": ["the ground state of a slab in VASP, in PBEsol and then r²SCAN and then HSE06, with its answer to a field (137 atoms): 858 s on 16 vCPUs (AMD EPYC).", "a core hole of a slab in VASP, in PBEsol and then r²SCAN and then HSE06, 5 runs (137 atoms): 531 to 1,016 s each on 16 vCPUs (AMD EPYC, Intel Xeon)."]}